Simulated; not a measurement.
{"material": "amorphous SiO₂/largely crystalline HfO₂ with an oxide layer of 75% Ga and 25% C", "family": "dipole layers between amorphous silica and largely crystalline hafnia", "design": {"dopant": "C", "codopant": "Ga", "share": 75}, "added_cations_1e14_per_cm2": {"C": 1.81, "Ga": 5.44}, "method": "Learned potentials made this structure. NEP89 quenched the two films, and PET-MAD relaxed them, and then, with every mass set to 25 u, melted the middle of the stack at 5000 K, held it at 3200 K for 4.5 ps, cooled it to 1400 K in 9 ps and then to 100 K, and relaxed it. r²SCAN at 500 eV (PAW, Γ point, dipole correction) then relaxed it for up to 12 steps, towards 0.12 eV/Å. Atoms tagged 0 stayed where the potentials put them, and those tagged 2 moved as one body. The undoped stacks' and crystalline oxides' values were calculated beforehand in the DFT code, with the same PAW files. A threshold shift is the vacuum step of a blank, which is the same stack with a layer of HfO₂, less this stack's. In trials with C alone, no chain of bonds joined the silica to the hafnia in 12 of 16 cells. The shift of such a cell is that of two separate faces with the oxide between them, and not of a bonded gate stack. About half of the carbon was free CO₂.", "check_against_measurements": "This method missed its check: for six elements, differences between mean shifts were 0.32 V off, where 0.25 was allowed and predicting no change gives 0.44. That supports a large change's direction, and not its size. The other quantities are unchecked. No measured shift was compared for C. No measured shift was compared for Ga.", "limits": "There is no silicon channel, gate metal or fixed charge, and the layer was put at the interface by hand. The potentials have no explicit long-range electrostatics. PET-MAD's energies favour large dipoles more than r²SCAN's do, so it probably exaggerates differences between layers. The slab's free faces can set its gap. The melt's height is fixed by an assumed volume for each oxide, which the added thickness mostly repeats.", "note": "This is one small glass. Its step scatters from glass to glass by 0.6 to 1.2 V, depending on the layer, so only the mean of many is a prediction. A state's shares are as the DFT code divides it among the atoms, and another division would give other shares.", "zero_of_the_shifts": "The blank only adds HfO₂ to HfO₂, which should shift nothing, yet its vacuum step lies 0.26 ± 0.05 V from that of the stack with no layer, for an unknown cause. So the zero of these shifts is unsure by about that much, and those from the blank were mostly more negative than the measured ones.", "threshold_shift_of_all_cells_V": {"mean": 0.051, "standard_error": 0.082, "cells": 126, "mean_from_the_stack_with_no_layer": 0.314}, "r2SCAN": {"vacuum_step_hafnia_less_silica_eV": -1.515, "slab_gap_eV": 4.307, "highest_filled_state_shares": {"O": 0.95, "Si": 0.0, "Hf": 0.05, "C": 0.0, "Ga": 0.0}, "lowest_empty_state_shares": {"O": 0.55, "Si": 0.04, "Hf": 0.23, "C": 0.04, "Ga": 0.15}, "threshold_shift_V": -0.429, "largest_force_left_eV_per_angstrom": 0.098, "dopants": {"C": {"effective_coordination_number": 2.46, "oxygen_bond_angstrom": 1.218, "share_of_its_oxygens_on_Si": 0.2, "share_of_its_oxygens_on_Hf": 0.6}, "Ga": {"effective_coordination_number": 4.19, "oxygen_bond_angstrom": 1.865, "share_of_its_oxygens_on_Si": 0.3, "share_of_its_oxygens_on_Hf": 0.7}}, "Si_O_Si_bridges": 44, "oxygens_on_one_Si": 8, "O_O_bonds": 0}, "structure_from_the_learned_potentials": {"cell_angstrom": [10.5, 10.5, 29.0], "elements": "O O O O O Si Si O Si Si Si Si O O O O O O Si O O O Si O Si Si O Si Si O O O O O O Si O O O O Si O O O O Si Si Si O O O Si Si Si O O O O O O O Si O O O Si O O Si Si O O Hf Hf O Hf Hf O Hf O O O O O Hf O O O O Hf O O Hf Hf Hf Hf Hf O Hf O O Hf Hf O O O O O O O O Hf O O Hf O Hf O O O O O Hf O O Hf O O O O O Hf O O O O Hf O Hf O O O Hf O C O Ga O Ga O Ga O O Ga O O Ga O O O O O C Ga O", "tags": "111000101010110100111100010011000101110011101011010100111101110001110000212121122211121111122121111122212111222222222221211111122122211121121222111111111111111111111", "positions_angstrom": [[7.179, 0.652, 9.546], [1.244, 7.78, 9.778], [7.702, 2.82, 13.403], [3.056, 2.138, 5.252], [9.836, 2.84, 7.545], [6.588, 8.017, 8.502], [7.893, 6.857, 10.974], [6.633, 6.939, 7.298], [2.759, 8.217, 9.316], [5.746, 5.693, 6.81], [6.094, 2.524, 13.152], [9.728, 3.36, 5.991], [9.365, 10.073, 10.448], [2.007, 0.878, 14.003], [7.892, 8.933, 8.347], [1.18, 10.331, 11.722], [4.562, 0.267, 6.42], [6.863, 2.815, 7.485], [5.806, 5.538, 12.48], [0.428, 2.953, 15.047], [6.075, 1.51, 11.88], [6.72, 7.44, 9.983], [1.737, 2.535, 6.086], [1.404, 1.349, 7.162], [3.181, 6.99, 6.665], [0.396, 6.371, 9.912], [0.522, 5.616, 8.494], [4.098, 9.515, 7.286], [8.846, 2.886, 12.235], [2.966, 8.871, 13.039], [2.936, 9.624, 8.438], [5.341, 8.984, 8.176], [10.031, 4.957, 6.116], [9.816, 1.568, 12.186], [1.696, 6.51, 6.264], [10.465, 0.644, 11.005], [3.699, 8.356, 10.617], [4.49, 6.484, 12.215], [3.284, 7.019, 8.3], [5.412, 4.876, 8.171], [1.776, 9.967, 13.175], [0.478, 1.534, 9.72], [5.398, 4.017, 12.862], [1.871, 3.975, 6.855], [3.014, 3.233, 14.915], [6.883, 3.196, 5.89], [0.827, 4.613, 12.451], [1.739, 2.504, 14.148], [3.531, 8.483, 6.164], [9.735, 4.219, 12.445], [0.426, 2.668, 5.13], [4.186, 8.137, 12.142], [5.512, 3.273, 8.285], [0.095, 1.511, 8.118], [9.306, 6.578, 10.22], [7.046, 5.516, 11.445], [1.07, 5.434, 11.068], [1.31, 5.512, 13.711], [6.562, 4.777, 5.761], [5.529, 8.84, 12.641], [8.073, 2.824, 10.792], [8.452, 10.234, 9.099], [9.449, 0.382, 8.02], [4.343, 6.039, 6.085], [8.344, 2.953, 5.283], [6.767, 1.901, 10.474], [5.598, 2.781, 9.787], [3.985, 6.269, 15.101], [0.892, 5.282, 6.956], [4.426, 1.811, 6.043], [4.299, 2.592, 7.466], [5.72, 2.302, 5.195], [7.408, 1.763, 23.44], [0.226, 2.747, 19.804], [2.155, 0.619, 23.859], [0.514, 8.141, 19.715], [3.908, 1.77, 23.439], [9.19, 9.092, 20.207], [8.302, 7.375, 16.646], [2.152, 5.873, 23.867], [0.405, 3.023, 21.86], [9.155, 8.312, 23.808], [6.473, 6.498, 16.745], [2.057, 4.15, 20.208], [3.884, 2.687, 19.736], [5.66, 0.619, 23.862], [5.272, 1.832, 14.305], [3.848, 4.081, 18.334], [5.586, 4.219, 20.226], [7.337, 2.751, 19.781], [7.439, 9.018, 17.696], [0.403, 5.548, 22.052], [3.903, 7.023, 23.437], [2.223, 0.039, 18.425], [9.156, 9.68, 22.33], [3.649, 7.916, 16.367], [7.344, 8.395, 19.663], [3.859, 6.57, 17.924], [5.624, 5.226, 18.388], [8.332, 6.898, 18.647], [9.153, 5.871, 23.87], [0.404, 1.766, 23.44], [5.657, 9.684, 22.334], [5.633, 9.387, 20.217], [5.655, 5.875, 23.866], [5.51, 4.076, 16.354], [3.436, 1.406, 17.479], [5.793, 6.91, 19.571], [7.408, 0.298, 22.042], [5.655, 3.061, 23.814], [9.156, 3.058, 23.822], [2.154, 9.686, 22.33], [2.152, 8.314, 23.803], [0.404, 8.274, 21.85], [7.406, 7.02, 23.439], [0.404, 0.301, 22.044], [9.155, 4.43, 22.347], [7.415, 3.02, 21.861], [5.651, 8.315, 23.809], [1.836, 8.448, 15.661], [3.906, 8.275, 21.85], [9.239, 4.252, 20.252], [4.784, 2.2, 16.194], [0.264, 6.323, 18.832], [0.726, 9.265, 18.127], [4.062, 8.038, 19.728], [3.647, 9.133, 18.056], [7.41, 8.27, 21.852], [3.904, 5.547, 22.054], [5.625, 1.769, 19.528], [3.909, 0.301, 22.046], [5.655, 4.435, 22.344], [2.157, 3.06, 23.814], [9.215, 5.463, 16.558], [9.056, 1.722, 19.558], [6.29, 1.072, 16.673], [0.403, 7.022, 23.436], [7.439, 4.206, 18.392], [2.106, 5.414, 18.612], [9.154, 0.614, 23.86], [1.713, 5.334, 16.512], [7.407, 5.547, 22.053], [2.152, 4.433, 22.343], [3.907, 3.023, 21.857], [10.105, 0.886, 16.512], [2.236, 9.481, 20.217], [6.494, 9.84, 16.304], [0.251, 3.827, 18.09], [6.959, 8.163, 13.504], [10.164, 8.001, 15.701], [0.146, 4.338, 16.248], [9.211, 0.605, 15.855], [2.345, 6.954, 19.931], [9.18, 5.201, 18.582], [0.532, 9.185, 14.03], [0.517, 1.177, 17.182], [2.61, 5.079, 14.922], [1.628, 3.179, 12.651], [7.552, 8.689, 15.136], [1.998, 1.629, 19.694], [6.504, 6.203, 13.853], [4.963, 9.064, 15.676], [0.653, 8.513, 15.156], [5.702, 5.575, 15.37], [8.192, 7.791, 12.242]]}, "structure_after_r2SCAN": {"cell_angstrom": [10.5, 10.5, 29.0], "elements": "O O O O O Si Si O Si Si Si Si O O O O O O Si O O O Si O Si Si O Si Si O O O O O O Si O O O O Si O O O O Si Si Si O O O Si Si Si O O O O O O O Si O O O Si O O Si Si O O Hf Hf O Hf Hf O Hf O O O O O Hf O O O O Hf O O Hf Hf Hf Hf Hf O Hf O O Hf Hf O O O O O O O O Hf O O Hf O Hf O O O O O Hf O O Hf O O O O O Hf O O O O Hf O Hf O O O Hf O C O Ga O Ga O Ga O O Ga O O Ga O O O O O C Ga O", "tags": "111000101010110100111100010011000101110011101011010100111101110001110000212121122211121111122121111122212111222222222221211111122122211121121222111111111111111111111", "positions_angstrom": [[7.165, 0.651, 9.514], [1.265, 7.75, 9.811], [7.697, 2.75, 13.404], [3.056, 2.138, 5.252], [9.836, 2.84, 7.545], [6.588, 8.017, 8.502], [7.897, 6.812, 10.952], [6.633, 6.939, 7.298], [2.764, 8.211, 9.316], [5.746, 5.693, 6.81], [6.09, 2.455, 13.142], [9.728, 3.36, 5.991], [9.344, 10.054, 10.438], [1.997, 0.756, 13.972], [7.892, 8.933, 8.347], [1.165, 10.256, 11.689], [4.562, 0.267, 6.42], [6.863, 2.815, 7.485], [5.816, 5.474, 12.44], [0.418, 2.813, 14.996], [6.075, 1.46, 11.859], [6.725, 7.422, 9.976], [1.737, 2.535, 6.086], [1.404, 1.349, 7.162], [3.181, 6.99, 6.665], [0.407, 6.343, 9.921], [0.522, 5.616, 8.494], [4.098, 9.515, 7.286], [8.848, 2.821, 12.244], [2.96, 8.774, 12.993], [2.936, 9.624, 8.438], [5.341, 8.984, 8.176], [10.031, 4.957, 6.116], [9.817, 1.505, 12.194], [1.696, 6.51, 6.264], [10.46, 0.602, 10.995], [3.739, 8.338, 10.59], [4.504, 6.42, 12.164], [3.284, 7.019, 8.3], [5.412, 4.876, 8.171], [1.764, 9.858, 13.131], [0.474, 1.513, 9.724], [5.409, 3.955, 12.848], [1.871, 3.975, 6.855], [3.003, 3.074, 14.909], [6.883, 3.196, 5.89], [0.838, 4.529, 12.434], [1.729, 2.379, 14.107], [3.531, 8.483, 6.164], [9.745, 4.147, 12.454], [0.426, 2.668, 5.13], [4.203, 8.073, 12.114], [5.512, 3.273, 8.285], [0.095, 1.511, 8.118], [9.316, 6.549, 10.209], [7.049, 5.461, 11.398], [1.063, 5.372, 11.06], [1.348, 5.411, 13.691], [6.562, 4.777, 5.761], [5.534, 8.768, 12.651], [8.078, 2.783, 10.801], [8.443, 10.236, 9.088], [9.449, 0.382, 8.02], [4.343, 6.039, 6.085], [8.344, 2.953, 5.283], [6.761, 1.884, 10.462], [5.606, 2.791, 9.791], [4.023, 6.095, 15.066], [0.892, 5.282, 6.956], [4.426, 1.811, 6.043], [4.299, 2.592, 7.466], [5.72, 2.302, 5.195], [7.443, 1.508, 23.388], [0.27, 2.535, 19.747], [2.19, 0.364, 23.808], [0.537, 7.927, 19.669], [3.942, 1.515, 23.388], [9.228, 8.874, 20.169], [8.346, 7.208, 16.616], [2.187, 5.618, 23.816], [0.439, 2.768, 21.809], [9.19, 8.058, 23.757], [6.529, 6.322, 16.7], [2.1, 3.92, 20.139], [3.919, 2.448, 19.64], [5.694, 0.364, 23.811], [5.268, 1.756, 14.29], [3.91, 3.882, 18.259], [5.635, 4.004, 20.164], [7.387, 2.544, 19.723], [7.47, 8.845, 17.677], [0.437, 5.293, 22.001], [3.937, 6.768, 23.386], [2.248, -0.169, 18.421], [9.19, 9.426, 22.279], [3.662, 7.728, 16.33], [7.376, 8.193, 19.625], [3.9, 6.382, 17.882], [5.679, 5.027, 18.34], [8.369, 6.707, 18.614], [9.187, 5.616, 23.819], [0.439, 1.511, 23.389], [5.691, 9.429, 22.283], [5.652, 9.163, 20.167], [5.689, 5.62, 23.815], [5.569, 3.92, 16.294], [3.526, 1.275, 17.605], [5.834, 6.705, 19.515], [7.442, 0.043, 21.991], [5.689, 2.806, 23.763], [9.19, 2.803, 23.771], [2.189, 9.432, 22.279], [2.186, 8.059, 23.752], [0.439, 8.019, 21.799], [7.44, 6.765, 23.388], [0.439, 0.046, 21.993], [9.189, 4.175, 22.296], [7.449, 2.766, 21.81], [5.686, 8.06, 23.758], [1.872, 8.328, 15.596], [3.94, 8.02, 21.8], [9.268, 4.036, 20.199], [4.788, 2.076, 16.192], [0.298, 6.118, 18.79], [0.73, 9.091, 18.095], [4.099, 7.821, 19.67], [3.66, 8.937, 18.006], [7.444, 8.015, 21.801], [3.939, 5.292, 22.003], [5.686, 1.56, 19.494], [3.943, 0.046, 21.995], [5.69, 4.18, 22.293], [2.191, 2.806, 23.763], [9.242, 5.302, 16.521], [9.102, 1.517, 19.475], [6.265, 0.904, 16.623], [0.438, 6.767, 23.385], [7.487, 4.004, 18.328], [2.15, 5.209, 18.569], [9.188, 0.359, 23.809], [1.738, 5.182, 16.474], [7.442, 5.292, 22.002], [2.187, 4.179, 22.292], [3.941, 2.768, 21.806], [10.199, 0.694, 16.571], [2.266, 9.248, 20.167], [6.521, 9.67, 16.297], [0.296, 3.631, 18.034], [6.969, 8.077, 13.498], [10.215, 7.803, 15.628], [0.168, 4.184, 16.212], [9.248, 0.39, 16.01], [2.378, 6.736, 19.882], [9.214, 5.004, 18.534], [0.536, 9.059, 13.988], [0.686, 1.025, 17.118], [2.637, 4.928, 14.889], [1.639, 3.088, 12.621], [7.598, 8.558, 15.127], [2.007, 1.393, 19.702], [6.514, 6.128, 13.812], [5.009, 8.845, 15.664], [0.685, 8.362, 15.098], [5.75, 5.427, 15.318], [8.195, 7.728, 12.227]]}, "run_times": ["melt and quench of 2 cells with the learned potential PET-MAD, 64 runs (165 atoms): 2,053 to 5,381 s each on 4 vCPUs (AMD EPYC, Intel Xeon).", "r²SCAN relaxation, 126 runs (165 atoms): 139 to 1,157 s each on 16 vCPUs (AMD EPYC, Intel Xeon).", "HSE06 single point, 4 runs (165 atoms): 400 to 751 s each on 16 vCPUs (AMD EPYC, Intel Xeon)."]}